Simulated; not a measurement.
{"formula": "Ca3Pd3Ge2", "space_group": "Pnma", "property": "relaxed structure and formation energy", "method": {"name": "r²SCAN", "program": "dft", "known_error": "On alloys and other crystals with few anions or none in our tests, it missed measured formation enthalpies by 0.05 eV per atom and volumes by 1.5% on average."}, "notes": ["A learned potential took the relaxation's first steps, and DFT finished it. No distortion of lower symmetry was looked for, except any that an order of spins or orbitals brings, so the crystal may be unstable against one.", "The hull is built from a list of measured and predicted phases of these elements, in the same method. Most of those were relaxed by a learned potential and then loosely by DFT, which in a few left the potential's cell as it was.", "In our tests the cohesive energies of 22 transition metals missed by 0.4 eV per atom on average, and a compound carries its elements' errors in proportion.", "The states at the Fermi level are averaged over about 0.1 eV.", "A label such as Ca1 counts that element's sites, in the structure's order.", "Our list of phases has no other structure of this formula, so none was compared."], "structure": {"cell": {"a": 7.832, "b": 15.208, "c": 5.735}, "sites": [["Ca", "4c", 0.1614, 0.25, 0.1088], ["Ca", "8d", 0.023, 0.1056, 0.6337], ["Pd", "4c", 0.3127, 0.25, 0.5806], ["Pd", "8d", 0.1584, 0.0365, 0.1031], ["Ge", "8d", 0.1336, 0.6042, 0.8717]], "relaxed_in": "r²SCAN", "before_relaxation": {"source": "a calculated one from the Alexandria database", "space_group": "Pnma", "cell": {"a": 7.843, "b": 15.328, "c": 5.783}, "sites": [["Ca", "4c", 0.1632, 0.25, 0.1085], ["Ca", "8d", 0.0231, 0.1058, 0.6334], ["Pd", "4c", 0.3124, 0.25, 0.5851], ["Pd", "8d", 0.1619, 0.0363, 0.1007], ["Ge", "8d", 0.1314, 0.6051, 0.8715]]}}, "values": {"formation_energy_eV_per_atom": -0.815, "energy_above_hull_meV_per_atom": 23, "cohesive_energy_eV_per_atom": 4.1, "band_gap_eV": 0.0, "states_at_fermi_level_per_eV_per_atom": 0.39, "unenhanced_sommerfeld_coefficient_mJ_per_K2_per_mol_of_atoms": 0.92, "density_g_per_cm3": 5.69, "volume_Å3_per_atom": 21.35, "magnetic_order": "none", "dimensions_of_bonding": 3, "is_polar": false, "nearest_neighbours_Å": {"Pd–Ge": 2.47, "Ca–Pd": 2.94}, "neighbours": {"Ca1": "5 Pd (1 at 2.94, 1 at 2.95 and 3 at 3.25 Å), 4 Ge (2 at 3.13 and 2 at 3.20 Å) and 6 Ca (2 at 3.66, 2 at 3.84 and 2 at 3.88 Å)", "Ca2": "7 Pd at 2.99 to 3.39 Å, 3 Ge (1 at 3.08, 1 at 3.09 and 1 at 3.15 Å) and 4 Ca at 3.58 to 3.88 Å [1 more Ge at 3.58 Å]", "Pd1": "2 Ge at 2.56 Å (120° apart) and 7 Ca at 2.94 to 3.25 Å", "Pd2": "3 Ge (1 at 2.47, 1 at 2.51 and 1 at 2.53 Å), 1 Pd at 2.96 Å and 6 Ca at 2.99 to 3.39 Å", "Ge": "4 Pd at 2.47 to 2.56 Å and 5 Ca at 3.08 to 3.20 Å [1 more Ca at 3.58 Å]"}, "lowest_mixture_of_other_formulas": [{"formula": "Ca4Pd4Ge3", "space_group": "C2/c", "share_of_atoms": 0.688, "formation_energy_eV_per_atom": -0.847, "structure_is_by_analogy": true}, {"formula": "Ca2Pd2Ge", "space_group": "Fdd2", "share_of_atoms": 0.312, "formation_energy_eV_per_atom": -0.818, "structure_is_from": "the Materials Project"}], "energy_above_that_mixture_meV_per_atom": 23}, "notes_on_the_results": {"notes": ["The formation energy is relative to fcc Ca, fcc Pd (ferromagnetic in r²SCAN, unlike the real metal; the moments lower it by about 10 meV per atom) and diamond Ge.", "No lower state came from starting with parallel spins."]}, "run_times": {"relaxation_and_ground_state": ["The learned potential PET-MAD, first guess at the structure, which DFT may not use (32 atoms): 13 s on 4 vCPUs (AMD EPYC).", "r²SCAN single point, 5 runs (32 atoms): from 15 s (48 k-points, light settings) to 94 s (18 k-points, spin-polarised) on 16 vCPUs, summing to 4.0 min.", "r²SCAN relaxation (32 atoms, 60 k-points, 5 steps): 4.2 min on 16 vCPUs (Intel Xeon).", "r²SCAN single point with band energies (32 atoms, 64 k-points, bands at 84 k-points): 56 s on 16 vCPUs (AMD EPYC).", "Together these used 2.5 vCPU-hours."]}}